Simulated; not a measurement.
{"formula": "Pd2HfIn", "space_group": "Fm-3m", "property": "relaxed structure and ground state", "method": {"name": "vdW-DF3-opt2", "program": "VASP 6.6.1", "in_general": "The crystal is relaxed with density functional theory in VASP, a plane-wave PAW code, using vdW-DF3-opt2, a nonlocal van der Waals functional, with spin. DFT starts from a learned potential's guess (PET-MAD or PET-OMat) where that lies near the starting structure, and from the starting structure too where the guess goes far. A few collinear magnetic orders are tried wherever a moment survives, and the relaxation keeps the starting symmetry unless such an order lowers it. All this is at 0 K, for perfectly ordered crystals, without zero-point energy, spin–orbit coupling or a Hubbard U. VASP gives the energies, forces and stresses, and our own optimiser moves the atoms and the cell, with the stress corrected for the finite cutoff."}, "values": {"volume_Å3_per_atom": 17.48, "density_g_per_cm3": 12.02, "formation_energy_eV_per_atom": -0.698, "band_gap_eV": 0.0, "magnetic_order": "none"}, "structure": {"cell": {"a": 6.539}, "sites": [["Pd", "8c", 0.25, 0.25, 0.25], ["Hf", "4a", 0, 0, 0], ["In", "4b", 0.5, 0.5, 0.5]], "relaxed_in": "vdW-DF3-opt2", "starting_structure": "a calculated one from the Materials Cloud three-dimensional crystals database, as copied in the data set Massive Atomic Diversity", "before_relaxation": {"space_group": "Fm-3m", "cell": {"a": 6.502}, "sites": [["Pd", "8c", 0.25, 0.25, 0.25], ["Hf", "4a", 0, 0, 0], ["In", "4b", 0.5, 0.5, 0.5]]}}, "notes_on_the_results": {"notes": ["Relaxed Pd₂HfIn: space group Fm-3m, 4 atoms in the primitive cell, 17.48 Å³ per atom, 12.02 g/cm³", "Neighbours: Pd has 4 Hf at 2.83 Å, 4 In at 2.83 Å and 6 Pd at 3.27 Å. Hf has 8 Pd at 2.83 Å and 6 In at 3.27 Å. In has 8 Pd at 2.83 Å and 6 Hf at 3.27 Å.", "Formation energy: −0.698 eV per atom, from fcc Pd (space group Fm-3m, ferromagnetic in vdW-DF3-opt2, unlike the real metal), hcp Hf (space group P6_3/mmc) and tetragonal In (space group I4/mmm).", "Magnetism: no moments. No lower state came from starting with parallel spins.", "Band gap (vdW-DF3-opt2): none, so it is a metal. The density of states at the Fermi level, averaged over about 0.1 eV, is 0.59 per eV per atom."]}, "run_times": {"this_calculation": ["VASP, vdW-DF3-opt2 single point, 3 runs (4 atoms, light settings): from 22 s (4×4×4 k-mesh, spin-polarised) to 39 s (7×7×7 k-mesh) on 16 vCPUs (Intel Xeon), summing to 96 s.", "The learned potential PET-OMat, finite-difference Hessian to precondition DFT's relaxation, 2 runs (4 atoms): 7 to 8 s each on 4 vCPUs (AMD EPYC).", "VASP, vdW-DF3-opt2 relaxation, 2 runs (4 atoms, 3 steps): 62 s (7×7×7 k-mesh) and 1.7 min (12×12×12 k-mesh) on 16 vCPUs.", "VASP, vdW-DF3-opt2 single point with band energies (4 atoms, 9×9×9 k-mesh, bands at 72 k-points): 50 s on 16 vCPUs (Intel Xeon).", "Together these used 83 vCPU-minutes."]}}